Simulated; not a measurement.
{"material": "amorphous Zn₄₂In₃₀Mg₂₈ oxide", "family": "amorphous oxide semiconductors", "design": {"base": "Zn", "second": "In", "second_percent": 30, "third": "Mg", "third_percent": 28, "fourth": null, "fourth_percent": 0}, "nominal_atomic_percent": {"In": 13.95, "Mg": 13.02, "O": 53.49, "Zn": 19.53}, "method": "The learned potential PET-MAD-S 1.6 cooled 6 melts of about 100 atoms (starting temperature 3000 to 3400 K) at 67 to 210 K/ps, with its pressure corrected to DFT's, to 45% of their starting temperature, and then to 300 K in a few ps. r²SCAN+rVV10 then relaxed each glass's atoms and volume at 0 K. Springs kept the hot anions from pairing. So fast a quench leaves more disorder than a real glass has, and the composition may really crystallise or unmix. VASP then calculated the cells in r²SCAN+rVV10 at one k-point, without spin. A cell counts as relaxed if no force is over 0.15 eV/Å. A learned potential proposes how the ions follow a strain or a field, and directions in which it slides are pinned. That can leave one cell's modulus a fifth too high. The moduli are Voigt's averages, an upper bound. Neighbours are counted within 1.32 times the cation's usual distance to its three nearest anions, and their means are over the cations. The mean bond length averages each kind of bond's median. The formation energy is from the elements' crystals and molecules, whose runs had their own cutoff and k-meshes, with no correction. The electrons' responses are plain r²SCAN's. ε∞ is from our DFT code, by perturbation theory on a 3×3×3 mesh, with the cells as VASP had relaxed them. The ions' part of κ is VASP's, with Born charges from a finite field at one k-point. The spectrum is VASP's, of independent electrons on a 3×3×3 mesh, with the empty bands raised by HSE06's shift. Tauc's line is fitted where α is 30,000 to 200,000 per cm, and no gap is given where it ends well below the cells' lowest transitions. The index is at 633 nm, from our DFT code's ε∞, with that spectrum's dispersion.", "check_against_measurements": {"summary": "Against measurements on dense films and bulk glasses of oxides and oxynitrides, this method's mean error, and its root-mean-square error in a change, were: density 1% low and 5% (45 cases); Young's modulus 18% low and 21% (29 cases); index 1% high and 3% (34 cases); dielectric constant κ 3% low and 37% (76 cases); Tauc gap 13% low and 23% (31 cases, and 1 with no value). Over amorphous materials of all sorts, they were 1% high and 2% for 50 bond lengths, and 1% high and 13% for 53 coordination numbers. No formation energy or thermal conductivity was compared. Those cases had ε∞ from VASP's finite field at one k-point, so the index and κ with our DFT code's ε∞ haven't been compared with measurements.", "properties": {"density": {"bar": "met", "least_change_taken_as_resolved": "12%"}, "Young's modulus": {"bar": "missed, with an error in a change of 21% (23% among films), against a bar of 11% and 64% for predicting no change", "least_change_taken_as_resolved": "26%"}, "refractive index": {"bar": "missed, with an error in a change of 4.1% among films, against a bar of 3.5% and 19% for predicting no change", "least_change_taken_as_resolved": "7%"}, "dielectric constant κ": {"bar": "missed, with an error in a change of 37% (45% among films), against a bar of 15% and 90% for predicting no change", "least_change_taken_as_resolved": "57%"}, "mean bond length": {"bar": "missed, with an error in a change of 2.7% among films, against a bar of 2% and 22% for predicting no change", "least_change_taken_as_resolved": "4%"}, "mean coordination number": {"bar": "missed, with an error in a change of 13% (15% among films), against a bar of 10% and 69% for predicting no change", "least_change_taken_as_resolved": "17%"}}}, "density_g_per_cm3": {"mean": 5.404, "standard_error": 0.036, "cells": 6}, "youngs_modulus_gpa": {"mean": 103.78, "standard_error": 2.25, "cells": 6}, "refractive_index": {"mean": 2.055, "standard_error": 0.009, "cells": 4}, "static_dielectric_constant": {"mean": 13.205, "standard_error": 0.556, "cells": 4}, "mean_coordination": {"mean": 4.67, "standard_error": 0.031, "cells": 6}, "mean_bond_length_angstrom": {"mean": 2.051, "standard_error": 0.003, "cells": 6}, "formation_energy_ev_per_atom": {"mean": -1.944, "standard_error": 0.005, "cells": 6}, "reuss_lower_bound_on_youngs_modulus_gpa": 90.585, "neighbours": {"In": {"O": {"number": 5.345, "median_distance_angstrom": 2.148}}, "Mg": {"O": {"number": 4.718, "median_distance_angstrom": 2.021}}, "O": {"In": {"number": 1.399, "median_distance_angstrom": 2.148}, "Mg": {"number": 1.146, "median_distance_angstrom": 2.021}, "Zn": {"number": 1.514, "median_distance_angstrom": 1.983}}, "Zn": {"O": {"number": 4.154, "median_distance_angstrom": 1.983}}}, "notes_on_the_results": {"remarks": ["1 of the 6 melts showed Bragg peaks at first, and ended amorphous only when cooled again, faster.", "HSE06's highest filled and lowest empty levels at Γ, which may be a defect's, lie 2.31, 2.41, 2.64, 2.44 eV apart in the cells. It puts the six levels on each side of the gap 1.18 eV further apart, on average, than r²SCAN does.", "No Tauc gap is given, since the fitted line ends below the cells' lowest transitions.", "The cells' own indices are 2.074, 2.062, 2.030, 2.055, and those cells' mean density is 5.409 g/cm³."]}, "run_times": ["r²SCAN response to a field in our DFT code, 4 runs (99 to 101 atoms): 27 to 33 s each on one H100."]}